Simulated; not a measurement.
{"formula": "Mg2MnPd4Sb", "space_group": "R-3m", "property": "electric field gradients and quadrupole couplings", "method": {"name": "r²SCAN", "program": "our DFT code", "known_error": "In our tests on 74 crystals, none a known magnet or with a U, 83 quadrupole couplings lay typically 10% from the measured ones, but small ones can be far off, and in four salts with nearly degenerate d orbitals Fe's Mössbauer splittings were mostly 1.6 to 3 times too large."}, "notes": ["The gradients are for atoms at rest. Vzz is the tensor's principal value of largest size. A coupling is the size of eQVzz/h, for the isotope's tabulated quadrupole moment Q (Stone, IAEA, INDC(NDS)-0833, 2021). A site's number counts its element's sites in the structure's order.", "Spin–orbit coupling is left out, which can move the gradients at and beside Sb. In our tests it moved some heavy elements' by next to nothing, and Bi's in Bi₂Se₃ by over half.", "The gradients are those of the magnetic state, whose order, uneven filling of the orbitals or slight distortion can give a site a gradient or an asymmetry that the structure's symmetry forbids. Where it makes a site's atoms differ, the largest is given. An NQR line leaves out the hyperfine field of that order, which would split it.", "The remaining notes are on the crystal's structure and ground state.", "r²SCAN can give a metal moments that are too large, or that the real one lacks, and can choose the wrong order."], "caution": "Some of these results are doubtful; see the notes after them.", "structure": {"cell": {"a": 4.497, "c": 22.213}, "sites": [["Mg", "6c", 0, 0, 0.2531], ["Mn", "3a", 0, 0, 0], ["Pd", "6c", 0, 0, 0.1226], ["Pd", "6c", 0, 0, 0.3735], ["Sb", "3b", 0, 0, 0.5]], "relaxed_in": "r²SCAN", "starting_structure": "a calculated one from the Alexandria database"}, "values": {"sites": {"Mg": {"Vzz_1e21_V_per_m2": 0.07, "asymmetry": 0.0, "isotope": "25Mg", "quadrupole_coupling_size_MHz": 0.336, "highest_NQR_line_MHz": 0.101}, "Mn": {"Vzz_1e21_V_per_m2": 0.23, "asymmetry": 0.0, "isotope": "55Mn", "quadrupole_coupling_size_MHz": 1.87, "highest_NQR_line_MHz": 0.56}, "Pd1": {"Vzz_1e21_V_per_m2": 1.02, "asymmetry": 0.0, "isotope": "105Pd", "quadrupole_coupling_size_MHz": 16.3, "highest_NQR_line_MHz": 4.88}, "Pd2": {"Vzz_1e21_V_per_m2": -0.56, "asymmetry": 0.0, "isotope": "105Pd", "quadrupole_coupling_size_MHz": 8.94, "highest_NQR_line_MHz": 2.68}, "Sb": {"Vzz_1e21_V_per_m2": 1.56, "asymmetry": 0.0, "Vzz_axis": "along c (towards a neighbouring Pd)", "isotope": "121Sb", "quadrupole_coupling_size_MHz": 20.5, "highest_NQR_line_MHz": 6.14}}}, "ground_state": {"method": "r²SCAN", "program": "our DFT code", "energy_above_hull_meV_per_atom": 35, "magnetic_order": "antiferromagnetic"}, "notes_on_the_results": {"notes": ["By Löwdin's projections, Sb's p orbital along the axis of Vzz holds 1.29 electrons, and the two across it 1.30 each on average. These counts move charge from anions to cations, so they compare only between sites with like neighbours, and to about 0.03 electron. In our tests an imbalance of under 0.2 electron followed the gradient poorly.", "The gradient at Pd1 and Pd2 is what is left of large parts that cancel. In our repeats of gradients over 0.3 × 10²¹ V/m² that passed our other checks, our DFT code's and VASP's sizes differed by over a quarter at 3 of 36 sites of Pd and 12 of 55 of Pt.", "At Mg, Mn, Pd1 and Pd2, a coarser mesh of k-points may change the gradient by up to a quarter, or by 0.04 × 10²¹ V/m² where it is small."]}, "run_times": {"this_property": ["Our DFT code, r²SCAN single point with electric field gradients, 2 runs (16 atoms, spin-polarised): 23 s (432 k-points) and 26 s (784 k-points) on 16 vCPUs (AMD EPYC).", "Our DFT code, r²SCAN single point (16 atoms, 432 k-points, spin-polarised): 23 s on 16 vCPUs (AMD EPYC).", "Together these used 19 vCPU-minutes."]}}